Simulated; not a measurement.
{"formula": "Cu2ZnSnS4", "space_group": "I-4", "property": "core-level binding energy in X-ray photoemission", "of": {"line": "Zn 2p3/2"}, "method": {"name": "HSE06 without the valence electrons' spin–orbit coupling, with a core electron taken out of one atom in a supercell of 64 atoms, and the valence electrons relaxed (ΔSCF)", "program": "dft", "known_error": "In our tests without moments, this calculation in HSE06 put 15 measured lines of elements past Ti too low by 0.4 to 2.8 eV, so only differences between one element's crystals should be set against measurements."}, "notes": ["The hole leaves the supercell charged. The DFT code adds 0.21 eV for its periodic images, with the electrons' permittivity of 9.2 to 9.3 that it gives in r²SCAN.", "Counted from the valence band's top, an energy tells as much of that top as of the atom's charge, and a spectrum that is counted from the Fermi level would lie higher.", "The energies are the calculation's own, with no measured line to set their scale. In the supercell, the DFT code's search for a lower state of the electrons was off. Satellites, vibrations and surfaces are left out.", "The remaining notes are on the crystal's structure and ground state.", "r²SCAN puts Cu's and Ag's filled d levels too high, so such a compound's gap is typically 0.6 to 1.1 eV too narrow, and can close."], "structure": {"cell": {"a": 5.414, "c": 10.823}, "sites": [["Cu", "2a", 0, 0, 0], ["Cu", "2c", 0, 0.5, 0.25], ["Zn", "2b", 0, 0, 0.5], ["Sn", "2d", 0, 0.5, 0.75], ["S", "8g", 0.2422, 0.2642, 0.3791]], "relaxed_in": "r²SCAN", "starting_structure": "a measured one from the Crystallography Open Database"}, "values": {"binding_energy_from_the_valence_band_top_eV": 1018.7, "counted_from": "the valence band's top"}, "ground_state": {"method": "r²SCAN", "program": "dft", "energy_above_hull_meV_per_atom": 2, "magnetic_order": "none"}, "notes_on_the_results": {"notes": ["The same calculation in plain r²SCAN gives 1024.59 eV. Part of that difference is the core's own, and alike in all of the element's crystals."]}, "run_times": {"this_property": ["HSE06 single point (8 atoms, 72 k-points): 15 s on 16 vCPUs (AMD EPYC).", "r²SCAN DFPT permittivity and Born charges with their ground state (8 atoms, 200 k-points, further k-points of its own for the field's response): 37 s on 16 vCPUs (AMD EPYC).", "pydefect, image-charge correction: 2 s on 4 vCPUs (AMD EPYC).", "HSE06 ΔSCF core-level binding energy from a ground state and a spin-polarised core-hole run (64 atoms, 9 k-points): 33 min on 32 vCPUs (AMD EPYC).", "r²SCAN single point (8 atoms, 72 k-points): 5 s on 4 vCPUs (AMD EPYC).", "r²SCAN ΔSCF core-level binding energy from a ground state and a spin-polarised core-hole run (64 atoms, 9 k-points): 1.7 min on 16 vCPUs (AMD EPYC).", "Together these used 18 vCPU-hours."]}}